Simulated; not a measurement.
{"material": "I4/mmm SrGa₄(101) on P-3m1 Ta₂C(01-11)", "family": "joints between two conductors", "design": {"substrate": "Ta2C", "film": "SrGa4", "fit": 1}, "method": "One abrupt interface between two stoichiometric slabs in vacuum, at 0 K, with the film strained to the substrate. Each crystal was relaxed beforehand in r²SCAN+rVV10 in VASP. The learned potential PET-MAD ranked its faces and endings, and with D3 chose the arrangement, and but for a ferromagnet set the film's thinning and inner displacements and each slab's far face, which DFT holds as they are. r²SCAN+rVV10 in our DFT code (PAW, 480 eV, dipole correction) relaxed up to 6 Å on each side of the interface, and the same atoms of each slab alone, for up to three pairs of endings. The values are those of the pair with the highest work of separation less what its two cuts cost in the potential.", "check_against_measurements": {"summary": "The works were compared with published values for 30 pairs. The 6 pairs of solid elements, whose values rest on estimated surface energies, were 0.27 J/m² off (root mean square), but the 24 of a metal on a carbide, nitride or boride, mostly measured as liquid drops and then raised by 28% (the median by which the solid metals' calculated surface energies exceed their liquids' measured surface tensions), were 1.3 J/m² too high on average, and their differences hardly beat predicting none (1.15 against 1.26 J/m²). The work functions of 41 faces, nearly all of elements, were 0.31 eV off, and 0.11 eV too low on average. Works between other compounds, and the distance, are unchecked. About a fifth of the library was added after this comparison: most of its magnets, ordered alloys and semimetals, every crystal of over 24 atoms, and those with Pr, Nd or a noble gas.", "properties": {"work of separation": {"bar": "missed, with an error in a change of 1.18 J/m², against a bar of 0.45 and 1.44 for predicting no change", "least_change_taken_as_resolved": "1.45 J/m²"}, "contact potential": {"bar": "missed, with an error in a change of 0.41 eV, against a bar of 0.30 and 0.82 for predicting no change", "least_change_taken_as_resolved": "0.45 eV"}}}, "known_limit": "Where a line on other endings gives only their values, their warnings weren't printed. Such an ending may have a field, charge in its bands, next to no gap or rearranged atoms, as about half of those in a test of junctions did.", "warnings": ["Nothing tests whether the two crystals would react, or whether this interface could be grown. Other faces, endings or oxygen contents can give very different values."], "substrate": {"formula": "Ta2C", "space_group": "P-3m1", "lattice_lengths_A": [3.103, 3.103, 4.935], "face": "(01-11)", "cells_in_the_ending": 1, "outer_planes_before_relaxing": "TaC, Ta at 0.4 Å, TaC at 2.5 Å, Ta at 2.7 Å", "bare_work_function_eV": 4.56}, "film": {"formula": "SrGa4", "space_group": "I4/mmm", "lattice_lengths_A": [4.405, 4.405, 10.643], "face": "(101)", "cells_in_the_ending": 1, "outer_planes_before_relaxing": "Ga, Ga at 0.5 Å, Sr at 1.6 Å, Ga at 2.6 Å", "bare_work_function_eV": 4.28}, "fit": "5 cells of SrGa₄(101) on 7 of Ta₂C(01-11), with [10-1] along [01-1-2], in 122.0 Å² and 180 atoms; the film is strained by −1.4% and −2.4% in the plane and +2.1% along its normal", "values": {"work_of_separation_J_per_m2": 2.67, "shortest_distance_across_A": 2.62, "contact_potential_eV": -0.28}, "standard_errors": {}, "definitions": {"work_of_separation_J_per_m2": "The energy to part the interface into two relaxed slabs, with the film still strained.", "shortest_distance_across_A": "The shortest distance between an atom of the substrate and one of the film.", "contact_potential_eV": "The film's work function less the substrate's, on the bare faces that join."}, "search": ["the learned potential PET-MAD, with D3's dispersion, relaxed 48 placings of 3 pairs of endings, and has a work of separation of 2.83 J/m² for this one", "Ta₂C ends, before relaxing and in one cell of its face, in TaC, Ta at 0.4 Å, TaC at 2.5 Å, Ta at 2.7 Å", "SrGa₄ ends, before relaxing and in one cell of its face, in Ga, Ga at 0.5 Å, Sr at 1.6 Å, Ga at 2.6 Å"], "other_endings": ["in the same DFT with SrGa₄ ending in Ga, Ga at 0.5 Å, Ga at 1.5 Å, Ga at 2.0 Å, which ranks 0.10 J/m² behind: contact potential −0.12 eV and work of separation 2.47 J/m²", "in the same DFT with SrGa₄ ending in Sr, Ga at 1.0 Å, Ga at 1.6 Å, Ga at 2.5 Å, which ranks 0.57 J/m² behind: contact potential −2.23 eV and work of separation 2.00 J/m²"], "bonding": "shortest distance across 2.62 Å (Ga–Ta, the film's atom first); contacts within 1.17 times their covalent radii and 0.7 Å of both atoms' shortest: Ga–Ta 20.5 per nm² at 2.62–3.34 Å, Sr–C 1.6 per nm² at 3.08 Å, Sr–Ta 0.8 per nm² at 3.86 Å", "structure": {"cell_A": [[0.0, 11.238, 0.0], [-10.859, 5.619, 0.0], [0.0, 0.0, 35.84]], "symbols": "Ta C Ta Ta C Ta Ta C Ta Ta C Ta Ta C Ta Ta C Ta Ta C Ta Ta C Ta Ta C Ta Ta C Ta Ta C Ta Ta C Ta Ta C Ta Ta C Ta Ta C Ta Ta C Ta Ta C Ta Ta C Ta Ta C Ta Ta C Ta Ta C Ta Ta C Ta Ta C Ta Ta C Ta Ta C Ta Ta C Ta Ta C Ta Ta C Ta Ta C Ta Ta C Ta Ta C Ta Ta C Ta Ta C Ta Ta C Ta Ta C Ta Ga Ga Sr Ga Ga Ga Ga Sr Ga Ga Ga Ga Sr Ga Ga Ga Ga Sr Ga Ga Ga Ga Sr Ga Ga Ga Ga Sr Ga Ga Ga Ga Sr Ga Ga Ga Ga Sr Ga Ga Ga Ga Sr Ga Ga Ga Ga Sr Ga Ga Ga Ga Sr Ga Ga Ga Ga Sr Ga Ga Ga Ga Sr Ga Ga Ga Ga Sr Ga Ga Ga Ga Sr Ga Ga", "substrate_atoms": 105, "positions_from_the_learned_potential_A": [[-6.2, 12.3, 6.59], [-6.2, 5.23, 6.55], [-7.76, 14.98, 6.85], [-6.21, 5.38, 8.85], [-7.76, 15.1, 8.97], [-6.21, 13.57, 9.15], [-7.76, 4.1, 11.16], [-6.21, 13.81, 11.34], [-7.76, 12.28, 11.53], [-6.21, 14.04, 13.53], [-7.75, 12.5, 13.7], [-7.77, 5.35, 13.86], [-7.76, 12.59, 15.83], [-9.3, 11.15, 16.14], [-6.21, 4.09, 16.13], [-4.65, 6.68, 6.59], [-4.65, 10.85, 6.55], [-6.21, 9.36, 6.85], [-4.65, 11.0, 8.85], [-6.21, 9.48, 8.97], [-4.66, 7.95, 9.15], [-6.21, 9.72, 11.16], [-4.65, 8.19, 11.34], [-6.21, 6.66, 11.53], [-4.65, 8.42, 13.53], [-6.2, 6.88, 13.7], [-6.2, 10.98, 13.86], [-6.22, 7.01, 15.82], [-7.76, 5.54, 16.14], [-4.63, 9.74, 16.13], [-3.1, 12.3, 6.59], [-3.1, 5.23, 6.55], [-4.65, 3.74, 6.85], [-3.1, 5.38, 8.85], [-4.65, 3.86, 8.97], [-3.1, 2.33, 9.15], [-4.65, 4.1, 11.16], [-3.1, 2.57, 11.34], [-4.65, 12.28, 11.53], [-3.1, 2.81, 13.55], [-4.65, 12.52, 13.73], [-4.64, 5.37, 13.84], [-4.66, 12.69, 15.9], [-6.18, 11.16, 16.13], [-3.1, 4.12, 16.26], [-1.55, 6.68, 6.59], [-1.55, 10.85, 6.55], [-3.1, 9.36, 6.85], [-1.55, 11.0, 8.85], [-3.1, 9.48, 8.97], [-1.55, 7.95, 9.15], [-3.1, 9.72, 11.16], [-1.55, 8.19, 11.34], [-3.1, 6.66, 11.53], [-1.55, 8.42, 13.53], [-3.1, 6.9, 13.75], [-3.1, 11.0, 13.83], [-3.1, 7.08, 15.93], [-4.64, 5.55, 16.06], [-1.57, 9.74, 16.14], [-10.86, 6.68, 6.59], [-10.86, 10.85, 6.55], [-1.55, 3.74, 6.85], [-10.86, 11.0, 8.85], [-1.55, 3.86, 8.97], [-0.0, 2.33, 9.15], [-1.55, 4.1, 11.16], [-0.0, 2.57, 11.34], [-1.55, 1.04, 11.53], [-10.85, 8.42, 13.53], [-1.55, 1.28, 13.73], [-1.56, 5.37, 13.84], [-1.54, 1.45, 15.9], [-3.1, 11.19, 16.02], [-10.85, 9.71, 16.13], [-9.31, 12.3, 6.59], [-9.31, 5.23, 6.55], [-0.0, 9.36, 6.85], [-9.31, 5.38, 8.85], [-0.0, 9.48, 8.97], [-9.31, 13.57, 9.15], [-10.86, 15.34, 11.16], [-9.31, 13.81, 11.34], [-0.0, 6.66, 11.53], [-9.3, 14.04, 13.55], [-10.86, 12.5, 13.7], [-10.86, 16.6, 13.86], [-10.84, 12.63, 15.82], [-1.56, 5.55, 16.06], [-9.32, 15.3, 16.34], [-7.75, 6.68, 6.59], [-7.76, 10.85, 6.55], [-9.31, 9.36, 6.85], [-7.76, 11.0, 8.85], [-9.31, 9.48, 8.97], [-7.76, 7.95, 9.15], [-9.31, 9.72, 11.16], [-7.76, 8.19, 11.34], [-9.31, 6.66, 11.53], [-7.76, 8.42, 13.55], [-9.31, 6.88, 13.7], [-9.3, 10.97, 13.86], [-9.31, 6.97, 15.83], [-0.02, 11.16, 16.12], [-7.74, 9.68, 16.35], [-9.6, 11.61, 29.29], [-9.6, 16.05, 29.02], [-0.92, 8.15, 27.93], [-0.92, 11.39, 26.71], [-9.61, 15.73, 26.27], [-9.61, 13.48, 25.24], [-0.92, 6.56, 24.69], [-0.92, 9.83, 23.67], [-9.63, 13.05, 22.67], [-0.92, 6.14, 22.09], [-9.6, 15.2, 21.32], [-0.88, 8.25, 20.64], [-3.1, 5.92, 19.59], [-9.62, 14.77, 18.92], [-0.91, 8.0, 18.09], [-7.43, 5.99, 29.29], [-7.43, 10.43, 29.02], [-9.6, 8.15, 27.93], [-9.61, 11.39, 26.71], [-7.44, 10.11, 26.27], [-7.44, 7.86, 25.24], [-9.61, 6.56, 24.69], [-9.61, 9.83, 23.67], [-7.42, 7.43, 22.66], [-9.62, 6.23, 22.12], [-7.45, 9.58, 21.32], [-9.57, 8.28, 20.62], [-0.78, 11.45, 19.38], [-7.44, 9.15, 18.93], [-9.64, 8.22, 18.08], [-5.26, 11.61, 29.29], [-5.26, 4.81, 29.02], [-7.43, 13.77, 27.93], [-7.44, 5.77, 26.71], [-5.27, 4.49, 26.27], [-5.26, 13.48, 25.24], [-7.44, 12.18, 24.69], [-7.44, 4.21, 23.67], [-5.23, 13.09, 22.62], [-7.43, 11.84, 22.12], [-5.28, 3.92, 21.02], [-7.48, 13.9, 20.62], [-9.58, 11.44, 19.14], [-5.01, 3.56, 18.45], [-7.42, 13.84, 18.08], [-3.09, 5.99, 29.29], [-3.09, 10.43, 29.02], [-5.26, 8.15, 27.93], [-5.27, 11.39, 26.71], [-3.09, 10.11, 26.27], [-3.09, 7.86, 25.24], [-5.26, 6.56, 24.69], [-5.27, 9.83, 23.67], [-3.1, 7.46, 22.63], [-5.27, 6.14, 22.09], [-3.1, 9.54, 20.98], [-5.31, 8.25, 20.63], [-7.47, 5.82, 19.14], [-3.1, 9.28, 18.39], [-5.3, 8.0, 18.09], [-0.92, 11.61, 29.29], [-0.92, 4.81, 29.02], [-3.09, 2.53, 27.93], [-3.09, 5.77, 26.71], [-0.92, 4.49, 26.27], [-0.92, 2.24, 25.24], [-3.09, 12.18, 24.69], [-3.09, 4.21, 23.67], [-0.96, 1.85, 22.62], [-3.1, 11.73, 22.1], [-0.91, 3.92, 21.02], [-3.09, 2.57, 20.61], [-5.42, 11.45, 19.38], [-1.2, 3.55, 18.44], [-3.11, 1.97, 18.12]], "relaxed_positions_A": [[-6.2, 12.3, 6.59], [-6.2, 5.23, 6.55], [-7.76, 14.98, 6.85], [-6.21, 5.38, 8.85], [-7.76, 15.1, 8.97], [-6.21, 13.57, 9.15], [-7.76, 4.1, 11.16], [-6.21, 13.81, 11.34], [-7.76, 12.28, 11.53], [-6.21, 14.03, 13.52], [-7.75, 12.5, 13.7], [-7.76, 5.34, 13.87], [-7.76, 12.61, 15.84], [-9.31, 11.19, 16.17], [-6.2, 4.1, 16.16], [-4.65, 6.68, 6.59], [-4.65, 10.85, 6.55], [-6.21, 9.36, 6.85], [-4.65, 11.0, 8.85], [-6.21, 9.48, 8.97], [-4.66, 7.95, 9.15], [-6.21, 9.72, 11.16], [-4.65, 8.19, 11.34], [-6.21, 6.66, 11.53], [-4.65, 8.43, 13.51], [-6.2, 6.88, 13.7], [-6.21, 10.96, 13.87], [-6.2, 7.02, 15.83], [-7.75, 5.57, 16.17], [-4.63, 9.74, 16.16], [-3.1, 12.3, 6.59], [-3.1, 5.23, 6.55], [-4.65, 3.74, 6.85], [-3.1, 5.38, 8.85], [-4.65, 3.86, 8.97], [-3.1, 2.33, 9.15], [-4.65, 4.1, 11.16], [-3.1, 2.57, 11.34], [-4.65, 12.28, 11.53], [-3.1, 2.81, 13.54], [-4.66, 12.51, 13.72], [-4.65, 5.35, 13.85], [-4.67, 12.69, 15.88], [-6.19, 11.18, 16.13], [-3.1, 4.1, 16.26], [-1.55, 6.68, 6.59], [-1.55, 10.85, 6.55], [-3.1, 9.36, 6.85], [-1.55, 11.0, 8.85], [-3.1, 9.48, 8.97], [-1.55, 7.95, 9.15], [-3.1, 9.72, 11.16], [-1.55, 8.19, 11.34], [-3.1, 6.66, 11.53], [-1.55, 8.43, 13.52], [-3.1, 6.89, 13.72], [-3.1, 11.0, 13.84], [-3.1, 7.07, 15.85], [-4.62, 5.58, 16.07], [-1.57, 9.74, 16.16], [-10.86, 6.68, 6.59], [-10.86, 10.85, 6.55], [-1.55, 3.74, 6.85], [-10.86, 11.0, 8.85], [-1.55, 3.86, 8.97], [-0.0, 2.33, 9.15], [-1.55, 4.1, 11.16], [0.0, 2.57, 11.34], [-1.55, 1.04, 11.53], [-10.85, 8.42, 13.52], [-1.55, 1.27, 13.72], [-1.55, 5.35, 13.85], [-1.53, 1.46, 15.88], [-3.1, 11.21, 16.03], [-10.87, 9.73, 16.16], [-9.31, 12.3, 6.59], [-9.31, 5.23, 6.55], [-0.0, 9.36, 6.85], [-9.31, 5.38, 8.85], [-0.0, 9.48, 8.97], [-9.31, 13.57, 9.15], [-10.86, 15.34, 11.16], [-9.31, 13.81, 11.34], [0.0, 6.66, 11.53], [-9.3, 14.04, 13.54], [-10.86, 12.5, 13.7], [-10.85, 16.58, 13.87], [-10.86, 12.65, 15.83], [-1.58, 5.58, 16.06], [-9.31, 15.31, 16.36], [-7.75, 6.68, 6.59], [-7.76, 10.85, 6.55], [-9.31, 9.36, 6.85], [-7.76, 11.0, 8.85], [-9.31, 9.48, 8.97], [-7.76, 7.95, 9.15], [-9.31, 9.72, 11.16], [-7.76, 8.19, 11.34], [-9.31, 6.66, 11.53], [-7.76, 8.42, 13.54], [-9.31, 6.88, 13.7], [-9.3, 10.95, 13.87], [-9.3, 7.0, 15.84], [-0.01, 11.18, 16.14], [-7.75, 9.69, 16.36], [-9.6, 11.67, 29.33], [-9.6, 16.11, 29.06], [-0.91, 8.21, 27.97], [-0.92, 11.45, 26.76], [-9.61, 15.79, 26.31], [-9.61, 13.54, 25.29], [-0.92, 6.62, 24.73], [-0.92, 9.89, 23.71], [-9.65, 13.08, 22.7], [-0.94, 6.18, 22.11], [-9.58, 15.23, 21.37], [-0.87, 8.29, 20.67], [-3.09, 5.96, 19.55], [-9.57, 14.83, 18.95], [-0.87, 8.09, 18.11], [-7.43, 6.05, 29.33], [-7.43, 10.49, 29.06], [-9.6, 8.21, 27.97], [-9.61, 11.45, 26.76], [-7.44, 10.17, 26.31], [-7.43, 7.92, 25.29], [-9.61, 6.62, 24.73], [-9.61, 9.89, 23.71], [-7.42, 7.46, 22.69], [-9.63, 6.28, 22.15], [-7.42, 9.61, 21.36], [-9.57, 8.32, 20.64], [-0.74, 11.47, 19.46], [-7.49, 9.22, 18.95], [-9.68, 8.26, 18.1], [-5.26, 11.67, 29.33], [-5.26, 4.87, 29.06], [-7.43, 13.83, 27.97], [-7.44, 5.84, 26.76], [-5.27, 4.55, 26.31], [-5.26, 13.54, 25.29], [-7.44, 12.24, 24.73], [-7.44, 4.27, 23.71], [-5.23, 13.13, 22.65], [-7.45, 11.89, 22.16], [-5.25, 3.94, 21.06], [-7.45, 13.94, 20.64], [-9.61, 11.49, 19.22], [-4.92, 3.52, 18.42], [-7.38, 13.88, 18.1], [-3.09, 6.05, 29.33], [-3.09, 10.49, 29.06], [-5.26, 8.21, 27.97], [-5.27, 11.45, 26.76], [-3.09, 10.17, 26.31], [-3.09, 7.92, 25.29], [-5.26, 6.62, 24.73], [-5.26, 9.89, 23.71], [-3.11, 7.5, 22.66], [-5.27, 6.17, 22.11], [-3.07, 9.57, 21.07], [-5.28, 8.29, 20.67], [-7.44, 5.86, 19.22], [-3.11, 9.41, 18.44], [-5.34, 8.08, 18.11], [-0.91, 11.67, 29.33], [-0.91, 4.87, 29.06], [-3.09, 2.59, 27.97], [-3.09, 5.84, 26.76], [-0.92, 4.55, 26.31], [-0.92, 2.3, 25.29], [-3.09, 12.24, 24.73], [-3.09, 4.27, 23.71], [-0.98, 1.89, 22.65], [-3.11, 11.79, 22.13], [-0.9, 3.95, 21.07], [-3.08, 2.61, 20.58], [-5.44, 11.47, 19.47], [-1.28, 3.52, 18.42], [-3.1, 1.76, 18.09]], "largest_force_eV_per_A": 0.055}, "run_times": ["structure search with the learned potential PET-MAD and D3 (180 atoms): 261 s on 16 vCPUs (Intel Xeon).", "r²SCAN+rVV10 relaxation of a slab in our DFT code, 7 runs (75 to 180 atoms): 59 to 534 s each on 16 vCPUs (AMD EPYC, Intel Xeon).", "r²SCAN+rVV10 single point of a slab in our DFT code, 3 runs (180 atoms): 290 to 304 s each on 60 vCPUs (AMD EPYC).", "r²SCAN+rVV10 single point of a slab in our DFT code, 4 runs (75 to 105 atoms): 91 to 127 s each on 16 vCPUs (AMD EPYC, Intel Xeon)."]}